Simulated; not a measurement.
{"series": "The ions of YBrₙ, in the gas", "what_changes": "the number of Br ligands, n", "about": "These values are gathered from the members' own records, and the series may have further members that aren't given here. A pair of members is compared in the methods that have both. The methods disagree on it if two put it in opposite orders, each by more than any stated margin, and it's otherwise too close to tell if one is within that margin. Signs are counted likewise. A percentage is null where the mean size is within the margin. Agreement between methods doesn't show that they're right.", "quantities": [{"quantity": "the vertical ionisation energy, in eV", "methods_and_checks": ["Single points in PySCF, in a triple-zeta basis with diffuse functions (quadruple zeta for CCSD(T)), on ωB97X-D3(BJ) structures, with a shared spin–orbit shift and, unless the value is vertical, zero-point energy. A member may never have been made. The check that follows covers only the members that are marked as within it. On 24 measured vertical ionisation energies of transition metals' compounds (d⁰ and d¹⁰ halides and oxides, metallocenes and two carbonyls), ωB97M-V is off by a mean of 0.22 eV (2.3%), which passes the limit of 5% that was set beforehand, as do its trends."], "members": [{"member": "YBr", "ωB97M-V": 6.58, "PBE0-D3(BJ)": 6.35, "r²SCAN-D4": 6.15, "B2GP-PLYP-D3(BJ)": 6.49, "CCSD(T)": 6.64}, {"member": "YBr2", "ωB97M-V": 6.62, "PBE0-D3(BJ)": 6.64, "r²SCAN-D4": 6.58, "B2GP-PLYP-D3(BJ)": 6.66, "CCSD(T)": 6.67}, {"member": "YBr3", "ωB97M-V": 10.7, "PBE0-D3(BJ)": 10.15, "r²SCAN-D4": 9.91, "B2GP-PLYP-D3(BJ)": 10.47, "CCSD(T)": 10.74}], "agreement": {"margin": 0.05, "all methods": {"on_each_member's_sign": {"agree": 3, "disagree": 0}, "on_each_pair's_order": {"agree": 2, "disagree": 0, "too_close_to_tell": 1}}, "PBE0-D3(BJ) against ωB97M-V": {"on_each_member's_sign": {"agree": 3, "disagree": 0}, "on_each_pair's_order": {"agree": 2, "disagree": 0, "too_close_to_tell": 1}, "mean_difference": -0.253, "mean_absolute_difference_as_percent_of_the_mean_size": 3.3, "mean_absolute_difference_in_changes_between_members_as_percent_of_their_mean_size": 13.8}, "r²SCAN-D4 against ωB97M-V": {"on_each_member's_sign": {"agree": 3, "disagree": 0}, "on_each_pair's_order": {"agree": 2, "disagree": 0, "too_close_to_tell": 1}, "mean_difference": -0.42, "mean_absolute_difference_as_percent_of_the_mean_size": 5.3, "mean_absolute_difference_in_changes_between_members_as_percent_of_their_mean_size": 18.2}, "B2GP-PLYP-D3(BJ) against ωB97M-V": {"on_each_member's_sign": {"agree": 3, "disagree": 0}, "on_each_pair's_order": {"agree": 2, "disagree": 0, "too_close_to_tell": 1}, "mean_difference": -0.0933, "mean_absolute_difference_as_percent_of_the_mean_size": 1.5, "mean_absolute_difference_in_changes_between_members_as_percent_of_their_mean_size": 6.6}, "CCSD(T) against ωB97M-V": {"on_each_member's_sign": {"agree": 3, "disagree": 0}, "on_each_pair's_order": {"agree": 2, "disagree": 0, "too_close_to_tell": 1}, "mean_difference": 0.05, "mean_absolute_difference_as_percent_of_the_mean_size": 0.6, "mean_absolute_difference_in_changes_between_members_as_percent_of_their_mean_size": 0.5}}}, {"quantity": "the adiabatic ionisation energy, in eV", "methods_and_checks": ["Single points in PySCF, in a triple-zeta basis with diffuse functions (quadruple zeta for CCSD(T)), on ωB97X-D3(BJ) structures, with a shared spin–orbit shift and, unless the value is vertical, zero-point energy. A member may never have been made. Each ion has the lowest form that any start reached. Other isomers weren't searched for, and may lie lower. The check that follows covers only the members that are marked as within it. On 23 measured adiabatic ionisation energies of transition metals' compounds (small oxides, carbonyls, Cp compounds and three monofluorides), ωB97M-V is off by a mean of 0.22 eV (2.9%), which passes the limit of 5% that was set beforehand, as do its trends."], "members": [{"member": "YBr", "ωB97M-V": 6.55, "PBE0-D3(BJ)": 6.31, "r²SCAN-D4": 6.13, "B2GP-PLYP-D3(BJ)": 6.47, "CCSD(T)": 6.62}, {"member": "YBr2", "ωB97M-V": 6.54, "PBE0-D3(BJ)": 6.52, "r²SCAN-D4": 6.47, "B2GP-PLYP-D3(BJ)": 6.57, "CCSD(T)": 6.61}, {"member": "YBr3", "ωB97M-V": 9.88, "PBE0-D3(BJ)": 9.69, "r²SCAN-D4": 9.66, "B2GP-PLYP-D3(BJ)": 9.87, "CCSD(T)": 10.0}], "agreement": {"margin": 0.05, "all methods": {"on_each_member's_sign": {"agree": 3, "disagree": 0}, "on_each_pair's_order": {"agree": 2, "disagree": 0, "too_close_to_tell": 1}}, "PBE0-D3(BJ) against ωB97M-V": {"on_each_member's_sign": {"agree": 3, "disagree": 0}, "on_each_pair's_order": {"agree": 2, "disagree": 0, "too_close_to_tell": 1}, "mean_difference": -0.15, "mean_absolute_difference_as_percent_of_the_mean_size": 2.0, "mean_absolute_difference_in_changes_between_members_as_percent_of_their_mean_size": 6.6}, "r²SCAN-D4 against ωB97M-V": {"on_each_member's_sign": {"agree": 3, "disagree": 0}, "on_each_pair's_order": {"agree": 2, "disagree": 0, "too_close_to_tell": 1}, "mean_difference": -0.237, "mean_absolute_difference_as_percent_of_the_mean_size": 3.1, "mean_absolute_difference_in_changes_between_members_as_percent_of_their_mean_size": 10.5}, "B2GP-PLYP-D3(BJ) against ωB97M-V": {"on_each_member's_sign": {"agree": 3, "disagree": 0}, "on_each_pair's_order": {"agree": 2, "disagree": 0, "too_close_to_tell": 1}, "mean_difference": -0.02, "mean_absolute_difference_as_percent_of_the_mean_size": 0.5, "mean_absolute_difference_in_changes_between_members_as_percent_of_their_mean_size": 3.3}, "CCSD(T) against ωB97M-V": {"on_each_member's_sign": {"agree": 3, "disagree": 0}, "on_each_pair's_order": {"agree": 2, "disagree": 0, "too_close_to_tell": 1}, "mean_difference": 0.0867, "mean_absolute_difference_as_percent_of_the_mean_size": 1.1, "mean_absolute_difference_in_changes_between_members_as_percent_of_their_mean_size": 1.5}}}, {"quantity": "the adiabatic electron affinity, in eV", "methods_and_checks": ["Single points in PySCF, in a triple-zeta basis with diffuse functions (quadruple zeta for CCSD(T)), on ωB97X-D3(BJ) structures, with a shared spin–orbit shift and, unless the value is vertical, zero-point energy. A member may never have been made. Each ion has the lowest form that any start reached. Other isomers weren't searched for, and may lie lower. The check that follows covers only the members that are marked as within it. On 36 measured adiabatic electron affinities of transition metals' compounds (mostly oxides and carbonyls, with only two halides), ωB97M-V is off by a mean of 0.20 eV (9.8%), which passes the limit of 12% that was set beforehand, as do its trends."], "members": [{"member": "YBr", "ωB97M-V": 0.61, "PBE0-D3(BJ)": 0.85, "r²SCAN-D4": 1.11, "B2GP-PLYP-D3(BJ)": 0.57, "CCSD(T)": 0.67}, {"member": "YBr2", "ωB97M-V": 1.7, "PBE0-D3(BJ)": 1.47, "r²SCAN-D4": 1.29, "B2GP-PLYP-D3(BJ)": 1.62, "CCSD(T)": 1.76}, {"member": "YBr3", "ωB97M-V": 1.61, "PBE0-D3(BJ)": 1.68, "r²SCAN-D4": 1.73, "B2GP-PLYP-D3(BJ)": 1.65, "CCSD(T)": 1.7}], "agreement": {"margin": 0.05, "all methods": {"on_each_member's_sign": {"agree": 3, "disagree": 0}, "on_each_pair's_order": {"agree": 2, "disagree": 1}}, "PBE0-D3(BJ) against ωB97M-V": {"on_each_member's_sign": {"agree": 3, "disagree": 0}, "on_each_pair's_order": {"agree": 2, "disagree": 1}, "mean_difference": 0.0267, "mean_absolute_difference_as_percent_of_the_mean_size": 13.8, "mean_absolute_difference_in_changes_between_members_as_percent_of_their_mean_size": 43.1}, "r²SCAN-D4 against ωB97M-V": {"on_each_member's_sign": {"agree": 3, "disagree": 0}, "on_each_pair's_order": {"agree": 2, "disagree": 1}, "mean_difference": 0.07, "mean_absolute_difference_as_percent_of_the_mean_size": 26.3, "mean_absolute_difference_in_changes_between_members_as_percent_of_their_mean_size": 83.5}, "B2GP-PLYP-D3(BJ) against ωB97M-V": {"on_each_member's_sign": {"agree": 3, "disagree": 0}, "on_each_pair's_order": {"agree": 2, "disagree": 0, "too_close_to_tell": 1}, "mean_difference": -0.0267, "mean_absolute_difference_as_percent_of_the_mean_size": 4.1, "mean_absolute_difference_in_changes_between_members_as_percent_of_their_mean_size": 11.0}, "CCSD(T) against ωB97M-V": {"on_each_member's_sign": {"agree": 3, "disagree": 0}, "on_each_pair's_order": {"agree": 3, "disagree": 0}, "mean_difference": 0.07, "mean_absolute_difference_as_percent_of_the_mean_size": 5.4, "mean_absolute_difference_in_changes_between_members_as_percent_of_their_mean_size": 2.8}}}, {"quantity": "the peak of the total cross section for ionisation by electrons, in Å²", "methods_and_checks": ["The binary-encounter-Bethe (BEB) model, on PySCF's Hartree–Fock orbitals with its threshold moved to DFT's ionisation energy, or on G₀W₀'s levels from ωB97X-D3(BJ). Both have core potentials beyond Ne. On 1 measured peak cross section of a transition metal's compound, BEB on Hartree–Fock's levels is off by 0.30 Å² (2.0%), but that is too few to judge."], "members": [{"member": "YBr", "BEB on Hartree–Fock's levels": 10.3, "BEB on G₀W₀'s levels": 11.1}, {"member": "YBr2", "BEB on Hartree–Fock's levels": 12.9, "BEB on G₀W₀'s levels": 14.2}, {"member": "YBr3", "BEB on Hartree–Fock's levels": 15.6, "BEB on G₀W₀'s levels": 17.3}], "agreement": {"BEB on G₀W₀'s levels against BEB on Hartree–Fock's levels": {"on_each_member's_sign": {"agree": 3, "disagree": 0}, "on_each_pair's_order": {"agree": 3, "disagree": 0}, "mean_difference": 1.27, "mean_absolute_difference_as_percent_of_the_mean_size": 9.8, "mean_absolute_difference_in_changes_between_members_as_percent_of_their_mean_size": 17.0}}}, {"quantity": "the mean static electronic polarisability, in Å³", "methods_and_checks": ["ωB97M-V without its VV10 term, in PySCF, with all electrons in x2c-TZVPPall and diffuse functions. The polarisability is the electronic part alone, from the dipole in small static fields. The check that follows covers only the members that are marked as within it. On 16 measured polarisabilities (of hydrides, halides, three metallocenes and OsO4), ωB97M-V is off by a mean of 0.31 Å³ (3.6%), which passes the limit of 6% that was set beforehand, as do its trends."], "members": [{"member": "YBr", "ωB97M-V": 20.4}, {"member": "YBr2", "ωB97M-V": 19.0}, {"member": "YBr3", "ωB97M-V": 15.4}]}]}